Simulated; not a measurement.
{"formula": "La6GaAl", "space_group": "I4/mmm", "property": "magnetic moments under pressure", "method": {"name": "r²SCAN, from cells of slightly less and more volume with the shape and atoms relaxed, at 0 K", "program": "dft", "known_error": "In our tests of r²SCAN on three strongly magnetic metals, the net moment's fall with pressure was within 12% of the measured one in two of them, but three times too small in YFe₂, and in 29 crystals whose d ln m/d ln V was 1 or more, another meta-GGA found no magnetic order in half, and typically differed by a factor of two in the rest."}, "caution": "The crystal's structure or ground state is in some doubt; see the notes after the results.", "values": {"log_moment_slope_with_log_volume": 1.28, "hydrostatic_bulk_modulus_GPa": 33.8}, "structure": {"cell": {"a": 5.527, "c": 17.301}, "sites": [["La", "4e", 0, 0, 0.2509], ["La", "8g", 0, 0.5, 0.1009], ["Ga", "2a", 0, 0, 0], ["Al", "2b", 0, 0, 0.5]], "relaxed_in": "r²SCAN", "starting_structure": "a calculated one from the Alexandria database"}, "ground_state": {"method": "r²SCAN", "program": "dft", "energy_above_hull_meV_per_atom": 56, "magnetic_order": "antiferromagnetic"}, "notes_on_the_results": {"notes": ["With 2% less and more volume (steps of 0.02 in ln V), and the shape and atoms relaxed, in the same magnetic order, the pressure changes by +0.70 and −0.66 GPa, which is a bulk modulus of 33.8 GPa. Each 1% of volume changes a by 0.27% and c by 0.47%.", "The integral of the spin density's size, which is 0.61 μB per atom, changes by −2.62% when squeezed and by +2.50% when stretched, so d ln m/d ln V is 1.28.", "The remaining notes are on the crystal's structure and ground state.", "Only some starts reach its moments, and DFT often gives such a metal moments that the real one lacks, so this one's may not be real."]}, "run_times": {"this_property": ["r²SCAN relaxation in a fixed cell, 7 runs (16 atoms, 243 k-points, spin-polarised): from 37 s (1 step) to 83 s (3 steps) on 16 vCPUs (Intel Xeon), summing to 7.0 min."]}}